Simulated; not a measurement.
{"formula": "NaU3O5S3", "space_group": "P-62m", "property": "refractive index and optical absorption", "method": {"name": "r²SCAN by independent particles, moved to HSE06's gap, without excitons, local fields, phonons or spin–orbit coupling", "program": "dft", "known_error": "In our test on PbTe, whose gap spin–orbit coupling nearly closes, this method falsely made it a solar cell of 28% efficiency."}, "notes": ["Spin–orbit coupling, which is left out, splits a partly filled f shell, and may change the gap and this spectrum markedly.", "The onsets share the error of HSE06's gap. We have no test on such magnets, and in our tests on four magnetic dioxides of actinides HSE06 missed the measured gap by 0.3 eV on average.", "The remaining notes are on the crystal's structure and ground state.", "A partly filled 5f shell has several states in r²SCAN, and a calculation can end in one that is up to 0.1 eV per atom above the lowest, with another gap and another ranking of the magnetic orders.", "The ground state's moments on uranium are the spins alone, without the orbital moments that spin–orbit coupling brings. The real moments on uranium, and their order, may be quite different, or they may vanish.", "r²SCAN puts the filled 5f levels of uranium too high and the empty ones too low, so the real gap may be much wider than r²SCAN's, as it was by 1.5 to 2 eV in our tests of three dioxides.", "The ground state's two gaps alone don't show whether spin–orbit coupling has inverted the bands.", "With spin–orbit coupling a gap in r²SCAN is usually too narrow, unless the bands are inverted, so it needn't be nearer the real one than the gap without.", "r²SCAN can choose the wrong magnetic order, or give one to a crystal that really has none."], "caution": "Some of these results are doubtful; see the notes after them.", "structure": {"cell": {"a": 7.667, "c": 4.15}, "sites": [["Na", "1a", 0, 0, 0], ["U", "3g", 0.4234, 0, 0.5], ["O", "2d", "1/3", "2/3", 0.5], ["O", "3f", 0.4122, 0, 0], ["S", "3g", 0.7619, 0, 0.5]], "relaxed_in": "r²SCAN", "starting_structure": "a calculated one, made by putting other elements into a structure from the Materials Project or the Crystallography Open Database and relaxing it with the learned potential PET-OMat"}, "values": {"refractive_index_at_long_wavelengths": 2.65, "electronic_permittivity": 7.07, "refractive_index_at_589_nm": 3.44, "refractive_index_at_589_nm_by_polarisation": {"across c": 3.96, "along c": 2.4}, "birefringence_at_long_wavelengths": 0.552, "birefringence_at_589_nm": 1.618, "abbe_number": null, "onset_of_direct_absorption_at_1_per_μm_eV": 2.04, "onset_above_band_gap_eV": 0.2, "onset_of_direct_absorption_at_10_per_μm_eV": 2.2, "direct_absorption_at_589_nm_per_μm": 4.7, "efficiency_of_an_ideal_solar_cell_0.5_μm_thick_by_direct_absorption_percent": 21.0}, "ground_state": {"method": "r²SCAN", "program": "dft", "energy_above_hull_meV_per_atom": 11, "magnetic_order": "antiferromagnetic"}, "notes_on_the_results": {"notes": ["Spin–orbit coupling takes much of r²SCAN's gap, so this spectrum, which lacks it, may be far from the real one.", "Every transition is moved up by 1.05 eV, which makes the least direct gap 1.85 eV, as in HSE06. That is also its band gap.", "The transition across r²SCAN's least direct gap is forbidden or nearly so: its Kane energy 2|p|²/m is under 0.01 eV. The first transition at that point whose mean Kane energy is 1 eV or more lies 0.43 eV higher.", "Some polarisation reaches 1 per μm at 2.03 eV, and at 2.48 eV all of them do, a spread of 0.45 eV. By axis, it is first reached at 2.03 eV across c and 2.48 eV along c.", "Up to 9 eV, the mean ε₂, smoothed by 0.1 eV, has peaks of 6.4 at 2.5 eV, 6.8 at 4.2 eV, 6.2 at 7.6 eV and 7.2 at 8.7 eV.", "Light of 589 nm lies above the direct gap, so the index there is the real part of a complex one, which we haven't tested and which can change fast with the wavelength. The mean index doesn't rise from 656 nm to 486, where it is 3.07 and 2.97, so it has no Abbe number.", "The mean indices, the absorption, its onsets and the efficiency are from n and k averaged over the three principal polarisations, whose permittivities are the eigenvalues of the complex tensor. The electronic permittivity is the mean of those eigenvalues in the static limit, and so needn't be the mean index squared. At 589 nm the three polarisations have indices of 2.40, 3.91 and 4.01, and coefficients 4πk/λ of 0.65, 3.8 and 9.7 per μm. The calculated state has less symmetry than the space group, so the principal polarisations aren't those that the space group singles out, and this spectrum is that of one domain. A figure across c is from ε averaged over that plane. The onsets that are given for single polarisations are for linear ones, which needn't be these. Where the polarisations differ much, a real film or powder can be far from their mean, depending on its grains' size and orientation.", "Sunlight (AM1.5G) offers 18.4 mA/cm² above the band gap of 1.85 eV, of which a film 500 nm thick on a mirror, with no reflection at its front, absorbs 14.8. With only the radiative loss of a perfect absorber with that gap, a film's efficiency would be 21.0%. That is as uncertain as the absorption near the edge.", "The shift exceeds the gap that it corrects, so the strength of the absorption near the edge is uncertain. Where that absorption is strong, the index is uncertain too, even at long wavelengths. In a magnet one shift for all transitions is crude, and those within an ion's own shell, which colour many such crystals, are missing. With uranium, spin–orbit coupling could lower the edge by anything from almost nothing to about 1.2 eV, and no value from this spectrum is corrected for that. If p, d or f levels of uranium form a band edge, spin–orbit coupling mixes them, which can brighten a weak or forbidden transition, though not one that parity forbids, and can shrink the spread between polarisations. r²SCAN misplaces the f levels of uranium, so the transitions from or to them are unreliable.", "The order of its spins splits polarisations that the given structure makes alike, so the spread of the onsets is unsure, and the birefringence may owe something to that order."]}, "run_times": {"this_property": ["HSE06 single point with band energies, 2 runs (24 atoms, 3×3×3 k-mesh, bands at 6 k-points, spin-polarised): 11 to 23 min each on 16 vCPUs (Intel Xeon).", "PBEsol+U single point, 2 runs (24 atoms, 2×2×2 k-mesh, spin-polarised): 61 s to 3.6 min each on 4 vCPUs (Intel Xeon).", "PBEsol+U search for the lowest filling of the orbitals (24 atoms, 2×2×2 k-mesh, spin-polarised, light settings): 14 min on 4 vCPUs (Intel Xeon).", "r²SCAN single point with independent-particle optics, 2 runs (24 atoms, 5×5×5 k-mesh, spin-polarised): 49 s (1 k-point for the optics, 105 empty bands) and 49 min (157 empty bands, k·p interpolation between the k-points) on 16 vCPUs (AMD EPYC).", "Together these used 24 vCPU-hours."]}}